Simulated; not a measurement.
{"formula": "La2Fe2C2N", "space_group": "C2/m", "property": "plasma frequency and Fermi velocity", "method": {"name": "r²SCAN", "program": "The DFT code and BoltzTraP2 26.3.1", "known_error": "In our tests on 28 metals, its plasma frequencies missed the measured ones by 13% in the median and were mostly too high, most of all in the magnets Fe and FeSn, at 1.7 and 2.6 times the measured."}, "notes": ["BoltzTraP2 interpolated the bands from 1531 irreducible k-points. The sums over the Fermi surface are at 300 K, without spin–orbit coupling, averaged over magnetic domains. The plasma frequency is Drude's, unscreened. All electrons are taken to have one mean free path λ, which isn't calculated. Correlations that make electrons heavier are left out.", "These are the figures of the magnetic order that is given, and can change much with that order.", "The remaining notes are on the crystal's structure and ground state.", "A non-collinear magnetic order, of which none was calculated, may be lower.", "r²SCAN can give a metal moments that are too large, or that the real one lacks, and can choose the wrong order.", "r²SCAN puts the magnetic metals Cr, Fe and Co too low in energy beside many of their compounds, so this crystal's energy above the hull may be too high."], "caution": "The crystal's structure or ground state is in some doubt; see the notes after the results.", "structure": {"cell": {"a": 10.496, "b": 3.498, "c": 6.445, "beta": 122.42}, "sites": [["La", "4i", 0.4358, 0, 0.6731], ["Fe", "4i", 0.2031, 0, 0.0822], ["C", "4i", 0.1973, 0, 0.7622], ["N", "2a", 0, 0, 0]], "relaxed_in": "r²SCAN", "starting_structure": "a calculated one from the Alexandria database"}, "values": {"plasma_frequency_eV": 1.64, "rms_fermi_velocity_1e5_m_per_s": 2.35, "resistivity_times_mean_free_path_1e-16_ohm_m2": 46.3, "lowest_plasma_frequency_eV": 1.31, "highest_plasma_frequency_eV": 1.88, "resistivity_times_mean_free_path_along_best_axis_1e-16_ohm_m2": 37.5, "resistivity_times_mean_free_path_along_worst_axis_1e-16_ohm_m2": 69.5}, "ground_state": {"method": "r²SCAN", "program": "dft", "energy_above_hull_meV_per_atom": 196, "magnetic_order": "antiferromagnetic"}, "notes_on_the_results": {"notes": ["The plasma frequency is 1.88 eV along b, 1.69 along a and 1.31 normal to the ab plane, with a root mean square of 1.64. On their own k-mesh, these sums have 0.27 states per eV and atom at the Fermi level.", "The resistivity times λ is 37.5 × 10⁻¹⁶ Ω m² along b, 42.1 along a and 69.5 normal to the ab plane, with a harmonic mean of 46.3.", "The remaining notes are on the crystal's structure and ground state.", "In its magnetic order, a distortion strains the crystal by up to 1.1% and shifts atoms by up to 0.04 Å, which is averaged out in the structure that is given."]}, "run_times": {"this_property": ["r²SCAN single point with band energies, 7 runs (14 atoms, 640 k-points, spin-polarised): from 57 s (bands at 196 k-points) to 2.6 min (bands at 320 k-points) on 16 vCPUs (Intel Xeon), summing to 14 min.", "BoltzTraP2, band interpolation and Boltzmann transport, 3 runs (14 atoms, 10 bands): from 3 s (196 irreducible k-points) to 10 s (1,531 irreducible k-points) on 4 vCPUs (AMD EPYC), summing to 17 s.", "Together these used 3.7 vCPU-hours."]}}